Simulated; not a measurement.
{"formula": "BaPtAsO6", "space_group": "P312", "property": "magnetic ordering temperature, exchange couplings and magnons", "method": {"name": "r²SCAN linear response, with a classical Monte Carlo", "program": "The DFT code and UppASD 6.0.2"}, "notes": ["These values belong to the calculated collinear order, which may well not be the real one, and another order would have others.", "The spins are turned slightly, with all the electrons free to relax, and the energy is mapped on E = −Σ J e·e over pairs of unit vectors, so a positive J favours parallel spins.", "The Curie–Weiss temperature is much rougher than an ordering temperature, and can have the wrong sign where couplings compete.", "A coupling's neighbours are the number of such pairs that an atom of its first site has, on average.", "The values leave out spin–orbit coupling.", "The remaining notes are on the crystal's structure and ground state.", "Without a U, r²SCAN can turn an insulating oxide or halide with moments into a metal.", "r²SCAN can give a metal moments that are too large, or that the real one lacks, and can choose the wrong order."], "caution": "Some of these results are doubtful; see the notes after them.", "structure": {"cell": {"a": 5.089, "c": 5.825}, "sites": [["Ba", "1a", 0, 0, 0], ["Pt", "1d", "1/3", "2/3", 0.5], ["As", "1f", "2/3", "1/3", 0.5], ["O", "6l", 0.3887, 0.0195, 0.6814]], "relaxed_in": "r²SCAN", "starting_structure": "a calculated one from the Alexandria database"}, "values": {"curie_temperature_K": 34, "mean_field_temperature_K": 50, "curie_weiss_temperature_K": 50, "model_keeps_the_order": true, "magnon_bandwidth_meV": 58, "spin_wave_stiffness_meV_Å2": 87, "exchange_stiffness_pJ_per_m": 0.27, "mean_spins_with_what_they_induce_μB": {"Pt": 1.0}, "chief_couplings": [{"pair": "Pt–Pt", "distance_Å": 5.09, "neighbours": 4, "J_meV": 3.27}, {"pair": "Pt–Pt", "distance_Å": 5.09, "neighbours": 2, "J_meV": -0.86}, {"pair": "Pt–Pt", "distance_Å": 7.74, "neighbours": 6, "J_meV": 0.14}, {"pair": "Pt–Pt", "distance_Å": 7.74, "neighbours": 4, "J_meV": 0.03}, {"pair": "Pt–Pt", "distance_Å": 7.74, "neighbours": 2, "J_meV": -0.02}, {"pair": "Pt–Pt", "distance_Å": 8.81, "neighbours": 4, "J_meV": 0.17}, {"pair": "Pt–Pt", "distance_Å": 8.81, "neighbours": 2, "J_meV": 0.04}]}, "ground_state": {"method": "r²SCAN", "program": "dft", "energy_above_hull_meV_per_atom": 75, "magnetic_order": "ferromagnetic", "kind_of_order_is_decided_in_this_method": false}, "notes_on_the_results": {"notes": ["An oxide or a halide without a gap is often a false metal, whose couplings can be far from the real crystal's.", "In this calculation it is a metal. The moment on O (0.18 μB) counts as induced, and not as a spin. Induced moments are by Hirshfeld's partitioning.", "All of one atom's couplings add up to: Pt +12.8 meV. The model fades them out between 12 and 24 Å, and each sum is of the faded ones, though the chief couplings are given whole. Pairs that the crystal's symmetry relates have different couplings in this order, which no Heisenberg model on a rigid lattice would give. One cause may be that the order strains the cell, so that the pairs' lengths differ from those listed by up to 0.10 Å. The couplings are therefore averaged for all but the magnons, and then add up to: Pt +12.8 meV.", "In the model this order is stable against every small turn, so no spiral, canting or other order lies lower.", "Moments this small change their size as they turn, which the model leaves out, so the temperatures may be wrong by a factor of two or more.", "The magnons are from linear spin-wave theory without anisotropy. Their stiffness is the geometric mean of three principal values that run from 29 to 270 meV Å². The higher magnons would be broadened by the electrons' spin flips. The model holds these small moments at a fixed size, so its magnons may be far off.", "The response is on a k-mesh of 720 points, with a smearing of 0.1 eV.", "A metal's distant couplings converge slowly. In our test on 142 metals of up to 16 atoms, by the force theorem, a k-mesh 1.5 times as fine, with the couplings faded out by 36 Å, changed the mean-field temperature by a median 1%. It changed those stiffnesses and magnon speeds that we would give as values by a median 3%, and one in ten by over 14%, and it reversed the order's stability against small turns in 9 of the metals.", "The remaining notes are on the crystal's structure and ground state.", "The magnetic order is undecided, since the lowest states are too close to rank with confidence.", "A distortion to a lower symmetry strains the crystal by up to 1.5% and shifts atoms by up to 0.04 Å, which is averaged out in the structure that is given."]}, "run_times": {"this_property": ["r²SCAN single point (9 atoms, 108 k-points, spin-polarised, light settings): 17 s on 4 vCPUs (AMD EPYC).", "r²SCAN single point with exchange couplings (9 atoms, 720 k-points, spin-polarised): 5.8 min on 8 vCPUs (Intel Xeon).", "UppASD, classical Heisenberg Monte Carlo temperature scan with the model's ground state and spin waves (1 spin and 226 couplings per cell, supercells of some thousands of spins): 1.9 min on 2 vCPUs (AMD EPYC).", "Together these used 51 vCPU-minutes."]}}